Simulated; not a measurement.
{"step": "CH2CH* → CH2* + CH*", "face": "Mo₃Si(110)", "about": "Part of a network of reactions for the thermal atomic layer deposition of Mo3Si on itself. The slab was cut from the crystal at rev-vdW-DF2's lattice (a = 4.891 Å), and is 6.7 Å thick, with its lowest 44% of atoms held and Si outermost. In rev-vdW-DF2 it had the lowest surface energy of 15 endings of 5 low-index faces that aren't polar, each in its smallest cell, at chemical potentials midway between those of the film's equilibria with its two neighbouring solids. In rev-vdW-DF2's tests of this slab with Cl, CO and an adatom, a finer k-mesh than the energies' moved an energy of adsorption by up to 0.008 eV (0.5%), a wider cell (where the site was the same) by 0.005 eV (0.3%), and more held layers by 0.05 eV (3.1%), where the percentages are of those energies' mean size.", "method": "Plane-wave PAW DFT in our DFT code. rev-vdW-DF2 made the structures and vibrations, from starts that learned potentials proposed, and r²SCAN+rVV10, optB88-vdW and RPBE are single points on those structures. optB88-vdW is close kin to rev-vdW-DF2, so their agreement shows little, and RPBE has no dispersion, so it binds large fragments too weakly. A star marks what is adsorbed. Each fragment is alone in its cell on a clean face, where a film that grows is crowded and rough. Energies are electronic, with no zero-point energy unless they say so. The slab is Mo48Si24, with its lowest 32 atoms held, in a cell of 1.35 nm² by 22.5 Å, with a dipole correction. Its k-mesh is 2×2 shifted for structures and 3×3 shifted for energies, which are extrapolated from a Gaussian smearing of 0.2 eV. Each energy had a search for lower electronic states. rev-vdW-DF2's also tested for a magnet, and the other methods have spin only where it found one. Wavenumbers are with the slab held still, so by the reduced mass the stretch of a bond to one of its atoms is too low, by up to about half where that atom is much the lighter. Reactants and products are each at their lowest found, and apart, from runs that aren't among those timed here. Atoms count as bonded within 1.22 times the sum of their covalent radii plus 0.1 Å, and hollows of different stacking aren't told apart.", "search": "The learned potential PET-MAD began 18 scans and 40 guesses with the bonds half made, and refined the lowest, which it also tried at 24 other places. Another learned potential climbed from 32 copies of the lowest tops. DFT tried 4 of the lowest paths, and a lower one may exist. Moves between sites and conformers are taken to be faster than the step. One calculator jumped between all these structures, which is the likely cause of any warning on its trajectory's energy.", "known_errors": ["Against 15 barriers of small molecules on Ru, Rh, Ir and NiAl, derived from measurements (three are those of functionals that match molecular beams, one of them RPBE), the mean absolute error was 0.41 eV (46% of the mean size) in rev-vdW-DF2, 0.50 (55%) in r²SCAN+rVV10, 0.35 (39%) in optB88-vdW and 0.16 (18%) in RPBE. On average rev-vdW-DF2 put the 7 from the gas 0.56 eV (77%) too low, the 5 splittings on the surface 0.29 eV (31%) too low and the 3 recombinations 0.28 eV (22%) too high. In rev-vdW-DF2, 29 differences between them of over 0.2 eV (0.87 on average) were 58% off, and 86% had the right sign. So rev-vdW-DF2 missed our pass mark (0.2 eV and 25%, with differences under 50% off and 85% right in sign). RPBE met it. Trends between faces are barely tested. No measured case had a halogen, a precursor or a large ligand, or was on Mo or a silicide.", "A random 162 steps were searched again on PET-MAD alone, about three times as hard and from another seed. In rev-vdW-DF2 its top was over 0.1 eV lower (about 14% of a typical barrier) in 24, and that much higher in 11. Only 10 of the lower ones were converged saddles that lead to the products, and those were at most 0.5 eV lower.", "As a test of the program alone, VASP made r²SCAN+rVV10 single points on the same structures for 1099 steps of smaller fragments without spin. Its barriers differed from our DFT code's by a mean 0.004 eV (0.6% of their mean size), and by at most 0.03."], "outcome": "The top is a saddle that was converged on DFT's forces, with a negative curvature along its mode. DFT relaxations from its two sides gave the structures before and after it. Those could stop at 0.05 eV/Å, so either may be a shelf and no true minimum.", "top_above_the_reactants_eV": {"rev-vdW-DF2": 1.19, "r²SCAN+rVV10": 1.22, "optB88-vdW": 1.24, "RPBE": 1.26, "range": "0.07 eV, 6% of their mean size (0.05 eV without RPBE)"}, "reaction_energy_eV": {"rev-vdW-DF2": 0.39, "r²SCAN+rVV10": 0.43, "optB88-vdW": 0.41, "RPBE": 0.45, "range": "0.06 eV, 14% of their mean size (0.04 eV without RPBE)", "signs": "agree"}, "rates": {"about": "By transition-state theory, at kT/h over the highest in free energy of the top and the two sides, with no tunnelling, diffusion or count of equivalent paths. Where two fragments meet, a constant is per site, and is to be multiplied by both coverages. The adsorbate's atoms vibrate harmonically on a rigid slab, with imaginary modes and those under 50 cm⁻¹ raised to that, which understates the entropy of what is loosely bound.", "°C": [200, 300, 400], "forward": {"rev-vdW-DF2_zero_point_change_to_the_top_eV": -0.11, "rev-vdW-DF2_prefactor_over_the_top_at_300_°C_per_s": "5.0e+12", "log10_rate_constant_per_s": {"rev-vdW-DF2": [1.1, 3.2, 4.7], "r²SCAN+rVV10": [0.7, 2.9, 4.4], "optB88-vdW": [0.6, 2.7, 4.3], "RPBE": [0.4, 2.6, 4.1], "range": [0.7, 0.6, 0.6], "range_without_RPBE": [0.5, 0.5, 0.4]}}, "backward": {"rev-vdW-DF2_zero_point_change_to_the_top_eV": 0.01, "rev-vdW-DF2_prefactor_over_the_top_at_300_°C_per_s": "4.7e+12", "log10_rate_constant_per_s": {"rev-vdW-DF2": [4.1, 5.6, 6.7], "r²SCAN+rVV10": [4.1, 5.6, 6.7], "optB88-vdW": [3.8, 5.4, 6.5], "RPBE": [4.0, 5.5, 6.6], "range": [0.3, 0.2, 0.2], "range_without_RPBE": [0.3, 0.2, 0.2]}}}, "in_rev-vdW-DF2": {"apart": {"CH2CH*": "C to 1 Mo and 1 Si; C to 1 Mo", "CH2*": "C to 1 Mo and 1 Si", "CH*": "C to 2 Mo and 1 Si"}, "along_the_path": {"before": {"eV_against_the_top_on_the_structures_mesh": -0.85, "parting_C1–C3_Å": 1.51, "bonded": "C to 1 Mo and 1 Si (×2); H to 1 Mo"}, "top": {"eV_against_the_top_on_the_structures_mesh": 0.0, "parting_C1–C3_Å": 2.06, "bonded": "C to 2 Mo and 1 Si; C to 1 Mo and 1 Si"}, "after": {"eV_against_the_top_on_the_structures_mesh": -0.48, "parting_C1–C3_Å": 2.66, "bonded": "C to 2 Mo and 1 Si; C to 1 Mo and 1 Si"}}, "at_the_top": {"bonds_to_the_slab_Å": {"C1–Si(s)": [1.95], "C1–Mo(s)": [2.1, 2.27], "C3–Si(s)": [1.88], "C3–Mo(s)": [2.32]}, "own_bonds_Å": {"C1–H2": 1.1, "C3–H4": 1.09, "C3–H5": 1.11}, "bader_charge_e": -1.75, "bader_charges_e": {"C1": -1.06, "H2": 0.06, "C3": -0.87, "H4": 0.07, "H5": 0.05}, "work_function_eV": {"clean": 4.7, "with_it": 4.43}, "d_band_centre_of_the_bonded_atoms_when_clean_eV": -0.28, "largest_move_of_a_slab_atom_Å": 0.22, "wavenumbers_cm-1": "461i 234 256 364 510 563 572 690 778 914 980 1318 2919 3019 3048", "structure_Å": "C1 0.00 0.00 1.00; H2 -0.24 -0.14 2.06; C3 1.39 1.46 1.41; H4 1.56 0.83 2.29; H5 1.20 2.50 1.73; Mo(s) 0.80 -1.19 -0.54; Mo(s) 0.04 1.74 -0.46; Si(s) -1.62 -0.34 -0.02; Si(s) 2.61 1.06 0.03"}}, "run_times": ["a search for a fragment's poses with the learned potential PET-MAD (77 atoms): 117 s on 16 vCPUs (AMD EPYC).", "a search for a step's saddles with the learned potential PET-MAD (77 atoms): 643 s on 16 vCPUs (AMD EPYC).", "rev-vdW-DF2 search for a saddle and its ends in our DFT code, with the learned potential PET-MAD choosing the steps, 2 runs (77 atoms): 582 to 617 s each on 16 vCPUs (AMD EPYC).", "rev-vdW-DF2 relaxation of a slab in our DFT code (72 atoms): 31 s on 16 vCPUs (AMD EPYC).", "rev-vdW-DF2 single point on a slab in our DFT code, with a search for lower electronic states, 3 runs (72 to 77 atoms): 19 to 401 s each on 16 vCPUs (AMD EPYC, Intel Xeon).", "r²SCAN+rVV10 single point on a slab in our DFT code, with a search for lower electronic states, 2 runs (72 to 77 atoms): 95 to 200 s each on 16 vCPUs (AMD EPYC, Intel Xeon).", "optB88-vdW single point on a slab in our DFT code, with a search for lower electronic states, 2 runs (72 to 77 atoms): 30 to 114 s each on 16 vCPUs (AMD EPYC, Intel Xeon).", "RPBE single point on a slab in our DFT code, with a search for lower electronic states, 2 runs (72 to 77 atoms): 39 to 42 s each on 16 vCPUs (AMD EPYC).", "searches for saddles and their ends with a learned potential, and not DFT (77 atoms): 13 s on one shared H100.", "rev-vdW-DF2 force constants of an adsorbate by finite differences in our DFT code (77 atoms): 640 s on 16 vCPUs (Intel Xeon)."]}